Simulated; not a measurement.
{"formula": "Rh7PtGa4", "space_group": "P-1", "property": "orbital make-up of the electronic states", "method": {"name": "r²SCAN, with Löwdin's projections of the states", "program": "our DFT code", "known_error": "In our tests on 61 crystals, our DFT code and VASP agreed within 0.05 eV on a centre and 1 point on a share nine times in ten, but another choice of orbitals often changes a share by 10 to 60% of itself, and typically moves a centre by 0.1 eV, or by 0.3 for an early metal's d and 0.7 for a metal's p."}, "notes": ["Our DFT code projects the states on free atoms' orbitals, made orthogonal by Löwdin's method, and our own script averages over energy, so counts and shares are approximate.", "A shell's centre is the mean energy of the middle 80% of its filled states, over all its element's atoms, and its marks are the means around their 10% and 90% points. Its count includes its share of the bonds, so a formally empty shell has one too.", "Energies are from the Fermi level, and states are counted down to −12 eV, or −17 for Ga 4s and Ga 4p. A shell may have gaps between its marks, so its centre is a mean and needn't be a level. Weight in a distant band can pull a mark far out, and the centre too.", "Densities of states are of both spins, and are converged to about 5%, except beside narrow peaks and in dips. Those at the Fermi level are averaged over about 0.1 eV, so beside a steep edge they take in its tail.", "The rest of the states lies in shells that aren't named, such as most elements' outer s, or in no orbital, as between the atoms. Most metals' empty p shells aren't projected on, so their neighbours' counts and shares take in part of that weight.", "These states are calculated without spin–orbit coupling, which would split Pt 5d."], "structure": {"cell": {"a": 4.752, "b": 5.346, "c": 7.158, "alpha": 72.12, "beta": 76.55, "gamma": 89.39}, "sites": [["Rh", "1a", 0, 0, 0], ["Rh", "2i", 0.2026, 0.3764, 0.3641], ["Rh", "2i", 0.287, 0.9107, 0.6636], ["Rh", "2i", 0.4924, 0.7431, 0.0018], ["Pt", "1c", 0, 0.5, 0], ["Ga", "2i", 0.2166, 0.8954, 0.3173], ["Ga", "2i", 0.2907, 0.4034, 0.6859]], "relaxed_in": "r²SCAN", "starting_structure": "a calculated one from the Alexandria database"}, "values": {"filled_shells": {"Rh 4d": {"electrons_per_atom": 8.3, "centre_eV": -2.63, "lower_mark_eV": -5.1, "upper_mark_eV": -0.6}, "Pt 5d": {"electrons_per_atom": 8.9, "centre_eV": -3.85, "lower_mark_eV": -5.7, "upper_mark_eV": -1.1}, "Ga 4s": {"electrons_per_atom": 1.0, "centre_eV": -7.44, "lower_mark_eV": -9.6, "upper_mark_eV": -2.8}, "Ga 4p": {"electrons_per_atom": 2.1, "centre_eV": -4.17, "lower_mark_eV": -7.8, "upper_mark_eV": -1.3}}, "states_at_the_fermi_level_per_eV_per_atom": 0.7, "mean_states_per_eV_per_atom_in_ranges_from_the_fermi_level": {"−1.5 to 0 eV": 1.07, "−0.3 to 0 eV": 0.78, "0 to 0.3 eV": 0.7, "0 to 1.5 eV": 0.52}, "shares_at_the_fermi_level_percent": {"Rh 4d": 80, "Pt 5d": 7, "Ga 4p": 7, "Ga 4s": 2, "the rest": 5}, "states_at_the_fermi_level_per_eV_per_atom_of_its_element": {"Rh 4d": 0.95, "Pt 5d": 0.58, "Ga 4s": 0.044, "Ga 4p": 0.14}}, "ground_state": {"method": "r²SCAN", "program": "our DFT code", "energy_above_hull_meV_per_atom": 88, "magnetic_order": "none"}, "notes_on_the_results": {"notes": ["Within 1.5 eV of the Fermi level the density of states, per eV and atom and averaged over about 0.1 eV, is highest (1.21) at −0.60 eV. Within 1.5 eV of the Fermi level it is lowest (0.31) at +1.45 eV."]}, "run_times": {"this_property": ["Our DFT code, r²SCAN single point with density of states (12 atoms, 336 k-points, 1,820-point k-mesh for the density of states): 3.0 min on 16 vCPUs (Intel Xeon)."]}}